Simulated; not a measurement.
{"formula": "Nb3Cr8Si8", "space_group": "Pnma", "property": "relaxed structure and formation energy", "method": {"name": "r²SCAN", "program": "dft", "known_error": "On magnetic metals in our tests, it missed measured formation enthalpies by 0.08 eV per atom and volumes by 2% on average. Its competing phases and elements may have used any of our builds. Put on one zero, their energies agreed within 0.13 meV per atom in nine of ten, but about one magnetic run in fifty ended in another state."}, "notes": ["A learned potential took the relaxation's first steps, and DFT finished it. No distortion of lower symmetry was looked for, except any that an order of spins or orbitals brings, so the crystal may be unstable against one.", "The hull is built from a list of measured and predicted phases of these elements, in the same method. Most of those were relaxed by a learned potential and then loosely by DFT, which in a few left the potential's cell as it was.", "In our tests the cohesive energies of 22 transition metals missed by 0.4 eV per atom on average, and a compound carries its elements' errors in proportion.", "The states at the Fermi level are averaged over about 0.1 eV.", "A label such as Nb1 counts that element's sites, in the structure's order.", "The formation energy is relative to bcc Nb, antiferromagnetic bcc Cr and diamond Si.", "Our list of phases has no other structure of this formula, so none was compared.", "r²SCAN puts the magnetic metals Cr, Fe and Co too low in energy beside many of their compounds, so one that has been made can seem unstable, most of all where that element is among its competing phases. In our tests, the formation energies of CoSb, Co₂P, Zr₂Co, HfCo₂, FeGe, FeSi and Cr₃Si lay about 0.1 to 0.2 eV per atom above measured ones, but those of Pt's alloys with Cr or Fe (CrPt₃, FePt, FePt₃ and Fe₃Pt) lay about as far below.", "r²SCAN can give a metal moments that are too large, or that the real one lacks, and can choose the wrong order.", "r²SCAN's large moments on Cr made several metals' volumes over 5% too large in our tests."], "caution": "Some of these results are doubtful; see the notes after them.", "structure": {"cell": {"a": 13.182, "b": 4.861, "c": 15.818}, "sites": [["Nb", "4c", 0.0668, 0.25, 0.1956], ["Nb", "4c", 0.2489, 0.25, 0.4716], ["Nb", "4c", 0.3661, 0.25, 0.0426], ["Cr", "4c", 0.1206, 0.25, 0.9941], ["Cr", "4c", 0.1366, 0.25, 0.6571], ["Cr", "4c", 0.3123, 0.25, 0.7477], ["Cr", "4c", 0.456, 0.25, 0.5937], ["Cr", "8d", 0.0596, 0.0029, 0.3769], ["Cr", "8d", 0.1354, 0.0077, 0.826], ["Si", "4c", 0.0507, 0.25, 0.5169], ["Si", "4c", 0.208, 0.25, 0.3071], ["Si", "4c", 0.2742, 0.25, 0.8971], ["Si", "4c", 0.4124, 0.25, 0.1991], ["Si", "4c", 0.4495, 0.25, 0.4394], ["Si", "4c", 0.4976, 0.25, 0.747], ["Si", "8d", 0.2132, 0.0005, 0.116]], "relaxed_in": "r²SCAN", "before_relaxation": {"source": "a calculated one from the Materials Project", "space_group": "Pnma", "cell": {"a": 13.122, "b": 4.826, "c": 15.713}, "sites": [["Nb", "4c", 0.065, 0.25, 0.1947], ["Nb", "4c", 0.2515, 0.25, 0.4718], ["Nb", "4c", 0.3655, 0.25, 0.0428], ["Cr", "4c", 0.1226, 0.25, 0.9932], ["Cr", "4c", 0.1366, 0.25, 0.6562], ["Cr", "4c", 0.3115, 0.25, 0.7497], ["Cr", "4c", 0.4576, 0.25, 0.5939], ["Cr", "8d", 0.0601, 0.0092, 0.377], ["Cr", "8d", 0.1342, 0.0082, 0.8274], ["Si", "4c", 0.0502, 0.25, 0.5182], ["Si", "4c", 0.2094, 0.25, 0.3052], ["Si", "4c", 0.2745, 0.25, 0.8966], ["Si", "4c", 0.4107, 0.25, 0.1989], ["Si", "4c", 0.4521, 0.25, 0.443], ["Si", "4c", 0.4963, 0.25, 0.7478], ["Si", "8d", 0.2114, 0.0004, 0.1181]]}}, "values": {"formation_energy_eV_per_atom": -0.377, "energy_above_hull_meV_per_atom": 0, "cohesive_energy_eV_per_atom": 4.83, "band_gap_eV": 0.0, "states_at_fermi_level_per_eV_per_atom": 0.57, "unenhanced_sommerfeld_coefficient_mJ_per_K2_per_mol_of_atoms": 1.35, "density_g_per_cm3": 6.03, "volume_Å3_per_atom": 13.34, "magnetic_order": "antiferromagnetic", "kind_of_order_is_decided_in_this_method": true, "net_moment_μB_per_formula_unit": 0.0, "dimensions_of_bonding": 3, "is_polar": false, "nearest_neighbours_Å": {"Cr–Cr": 2.36, "Cr–Si": 2.38, "Nb–Si": 2.55}, "neighbours": {"Nb1": "7 Si at 2.56 to 2.70 Å and 9 Cr at 2.93 to 3.27 Å", "Nb2": "7 Si at 2.64 to 2.72 Å, 8 Cr at 3.00 to 3.34 Å and 2 Nb at 3.08 Å", "Nb3": "7 Si at 2.55 to 2.70 Å, 7 Cr at 3.03 to 3.33 Å and 2 Nb at 3.08 Å", "Cr1": "6 Si at 2.49 to 2.74 Å, 5 Cr (1 at 2.58, 2 at 2.91 and 2 at 3.07 Å) and 4 Nb (2 at 3.00, 1 at 3.27 and 1 at 3.33 Å)", "Cr2": "6 Si at 2.38 to 2.60 Å, 5 Cr (1 at 2.72, 2 at 2.91 and 2 at 2.92 Å) and 3 Nb (2 at 3.03 and 1 at 3.29 Å)", "Cr3": "6 Si (1 at 2.42, 3 at 2.44 and 2 at 2.62 Å), 5 Cr (1 at 2.72, 2 at 2.89 and 2 at 2.92 Å) and 2 Nb at 3.02 Å", "Cr4": "6 Si at 2.44 to 2.78 Å, 6 Cr (1 at 2.58 and 5 at 2.93 to 3.09 Å) and 2 Nb at 2.93 Å", "Cr5": "4 Cr (2 at 2.40 to 2.46 and 2 at 2.91 to 2.92 Å), 6 Si at 2.51 to 2.58 Å and 4 Nb at 3.06 to 3.15 Å", "Cr6": "6 Cr (2 at 2.36 to 2.51 and 4 at 2.89 to 2.93 Å), 5 Si (1 at 2.43, 3 at 2.45 and 1 at 2.46 Å) and 2 Nb at 2.97 and 3.03 Å", "Si1": "5 Cr (1 at 2.49, 2 at 2.52 and 2 at 2.54 Å), 4 Nb (1 at 2.61, 2 at 2.70 and 1 at 2.71 Å) and 2 Si at 2.82 Å", "Si2 and Si4": "6 Cr at 2.43 to 2.62 Å, 2 Nb at 2.55 to 2.66 Å and 2 Si at 2.83 to 2.84 Å", "Si3": "6 Cr at 2.42 to 2.54 Å, 3 Nb (1 at 2.60 and 2 at 2.72 Å) and 2 Si at 2.83 Å", "Si5": "8 Cr at 2.44 to 2.78 Å and 2 Nb at 2.64 and 2.69 Å", "Si6": "7 Cr at 2.38 to 2.51 Å, 2 Nb at 2.70 Å and 2 Si at 2.84 Å", "Si7": "4 Cr at 2.41 to 2.58 Å, 2 Si at 2.43 and 2.44 Å and 3 Nb (1 at 2.60, 1 at 2.62 and 1 at 2.64 Å)"}, "lowest_mixture_of_other_formulas": [{"formula": "Nb2Cr4Si5", "space_group": "Ibam", "share_of_atoms": 0.643, "formation_energy_eV_per_atom": -0.41, "structure_is_from": "the Materials Project"}, {"formula": "Cr5Si3", "space_group": "P6_3/mcm", "share_of_atoms": 0.234, "formation_energy_eV_per_atom": -0.216, "structure_is_by_analogy": true}, {"formula": "NbCrSi", "space_group": "Pnma", "share_of_atoms": 0.123, "formation_energy_eV_per_atom": -0.492, "structure_is_from": "our own calculations"}], "energy_above_that_mixture_meV_per_atom": -2}, "notes_on_the_results": {"notes": ["The Cr₅Si₃ in the mixture lies 29 meV per atom below a measured form, which is in space group I4/mcm (COD 1527284).", "The relaxed crystal is itself among the listed phases, one from the Materials Project, and the Materials Project or the COD lists a sample in its space group.", "In its magnetic order, a distortion shifts atoms by up to 0.03 Å, which is averaged out in the structure that is given."]}, "run_times": {"relaxation_and_ground_state": ["The learned potential PET-OMat, first guess at the structure, which DFT may not use (76 atoms): 18 s on 4 vCPUs (AMD EPYC).", "r²SCAN single point, 116 runs: from 24 s (76 atoms, 60 k-points, light settings) to 22 min (76 atoms, 60 k-points, spin-polarised, light settings) on 16 vCPUs, summing to 9.8 h.", "r²SCAN relaxation, 6 runs (76 atoms, spin-polarised): from 2.1 min to 17 min (both of those: 48 k-points, 6 steps) on 16 vCPUs, summing to 45 min.", "r²SCAN single point, with its SCF unconverged, 5 runs (76 atoms, 60 k-points, spin-polarised, light settings): 58 min to 4.3 h each on 16 vCPUs (Intel Xeon), summing to 11 h.", "r²SCAN single point, 3 runs (76 atoms, 60 k-points, spin-polarised, light settings): 47 min to 4.6 h each on 32 vCPUs, summing to 6.5 h.", "r²SCAN single point (76 atoms, 60 k-points, spin-polarised, light settings): 41 min on 16 vCPUs (AMD EPYC).", "r²SCAN single point, out of memory (76 atoms, 60 k-points, spin-polarised, light settings): 2 s on 32 vCPUs (Intel Xeon).", "r²SCAN single point with band energies (76 atoms, 96 k-points, bands at 98 k-points, spin-polarised): 18 min on 16 vCPUs (Intel Xeon).", "Together these used 570 vCPU-hours."]}}